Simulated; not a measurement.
{"formula": "Mn6NiPt", "space_group": "P4/mmm", "property": "orbital make-up of the electronic states", "method": {"name": "r²SCAN, with Löwdin's projections of the states", "program": "our DFT code", "known_error": "In our tests on 61 crystals, our DFT code and VASP agreed within 0.05 eV on a centre and 1 point on a share nine times in ten, but another choice of orbitals often changes a share by 10 to 60% of itself, and typically moves a centre by 0.1 eV, or by 0.3 for an early metal's d and 0.7 for a metal's p."}, "notes": ["Our DFT code projects the states on free atoms' orbitals, made orthogonal by Löwdin's method, and our own script averages over energy, so counts and shares are approximate.", "A shell's centre is the mean energy of the middle 80% of its filled states, over all its element's atoms, and its marks are the means around their 10% and 90% points. Its count includes its share of the bonds, so a formally empty shell has one too.", "Energies are from the Fermi level, and states are counted down to −12 eV. A shell may have gaps between its marks, so its centre is a mean and needn't be a level. Weight in a distant band can pull a mark far out, and the centre too.", "Densities of states are of both spins, and are converged to about 5%, except beside narrow peaks and in dips. Those at the Fermi level are averaged over about 0.1 eV, so beside a steep edge they take in its tail.", "The rest of the states lies in shells that aren't named, such as most elements' outer s, or in no orbital, as between the atoms. Most metals' empty p shells aren't projected on, so their neighbours' counts and shares take in part of that weight.", "These states are calculated without spin–orbit coupling, which would split Pt 5d.", "The remaining notes are on the crystal's structure and ground state.", "r²SCAN can give a metal moments that are too large, or that the real one lacks, and can choose the wrong order.", "r²SCAN's large moments on Mn made several metals' volumes over 5% too large in our tests."], "caution": "The crystal's structure or ground state is in some doubt; see the notes after the results.", "structure": {"cell": {"a": 3.754, "c": 7.824}, "sites": [["Mn", "1a", 0, 0, 0], ["Mn", "1b", 0, 0, 0.5], ["Mn", "4i", 0, 0.5, 0.243], ["Ni", "1c", 0.5, 0.5, 0], ["Pt", "1d", 0.5, 0.5, 0.5]], "relaxed_in": "r²SCAN", "starting_structure": "a calculated one from the Alexandria database"}, "values": {"filled_shells": {"Mn 3d": {"electrons_per_atom": 5.6, "centre_eV": -3.21, "lower_mark_eV": -4.9, "upper_mark_eV": -1.2}, "Ni 3d": {"electrons_per_atom": 8.9, "centre_eV": -1.95, "lower_mark_eV": -3.5, "upper_mark_eV": -1.1}, "Pt 5d": {"electrons_per_atom": 9.1, "centre_eV": -4.01, "lower_mark_eV": -5.5, "upper_mark_eV": -1.9}}, "states_at_the_fermi_level_per_eV_per_atom": 0.42, "mean_states_per_eV_per_atom_in_ranges_from_the_fermi_level": {"−1.5 to 0 eV": 0.8, "−0.3 to 0 eV": 0.47, "0 to 0.3 eV": 0.39, "0 to 1.5 eV": 0.9}, "shares_at_the_fermi_level_percent": {"Mn 3d": 62, "Ni 3d": 7, "Pt 5d": 3, "the rest": 28}, "states_at_the_fermi_level_per_eV_per_atom_of_its_element": {"Mn 3d": 0.35, "Ni 3d": 0.22, "Pt 5d": 0.095}}, "ground_state": {"method": "r²SCAN", "program": "our DFT code", "energy_above_hull_meV_per_atom": 17, "magnetic_order": "ferrimagnetic"}, "notes_on_the_results": {"notes": ["Within 1.5 eV of the Fermi level the density of states, per eV and atom and averaged over about 0.1 eV, is highest (1.63) at +0.85 eV. Within 1.5 eV of the Fermi level it is lowest (0.37) at +0.35 eV.", "The remaining notes are on the crystal's structure and ground state.", "A non-collinear magnetic order, of which none was calculated, is likely to be lower."]}, "run_times": {"this_property": ["Our DFT code, r²SCAN single point with density of states (8 atoms, 500 k-points, 2,916-point k-mesh for the density of states, spin-polarised): 54 s on 16 vCPUs (AMD EPYC)."]}}